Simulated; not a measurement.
{"formula": "Ni2Rh", "space_group": "Immm", "property": "magnetic moments under pressure", "method": {"name": "r²SCAN, from cells of slightly less and more volume with the shape and atoms relaxed, at 0 K", "program": "dft", "known_error": "In our tests of r²SCAN on three strongly magnetic metals, the net moment's fall with pressure was within 12% of the measured one in two of them, but three times too small in YFe₂, and in 29 crystals whose d ln m/d ln V was 1 or more, another meta-GGA found no magnetic order in half, and typically differed by a factor of two in the rest."}, "notes": ["The remaining notes are on the crystal's structure and ground state.", "r²SCAN can give a metal moments that are too large, or that the real one lacks, and can choose the wrong order."], "caution": "The crystal's structure or ground state is in some doubt; see the notes after the results.", "values": {"log_moment_slope_with_log_volume": 0.87, "hydrostatic_bulk_modulus_GPa": 226}, "structure": {"cell": {"a": 2.591, "b": 3.582, "c": 7.647}, "sites": [["Ni", "4i", 0, 0, 0.3317], ["Rh", "2a", 0, 0, 0]], "relaxed_in": "r²SCAN", "starting_structure": "a calculated one, made by putting other elements into a structure from the Materials Project or the Crystallography Open Database and relaxing it with the learned potential PET-OMat"}, "ground_state": {"method": "r²SCAN", "program": "dft", "energy_above_hull_meV_per_atom": 6, "magnetic_order": "ferromagnetic"}, "notes_on_the_results": {"notes": ["With 2% less and more volume (steps of 0.02 in ln V), and the shape and atoms relaxed, in the same magnetic order, the pressure changes by +4.75 and −4.29 GPa, which is a bulk modulus of 226 GPa. Each 1% of volume changes a by 0.33%, b by 0.36% and c by 0.31%.", "The integral of the spin density's size, which is 1.02 μB per atom, changes by −1.72% when squeezed and by +1.77% when stretched, so d ln m/d ln V is 0.87. The net moment changes by −0.037 and +0.039 μB per formula unit.", "The remaining notes are on the crystal's structure and ground state.", "The ground state leaves out spin–orbit coupling, which is strong on Rh, and can change or remove the moments, and with them the order and any gap."]}, "run_times": {"this_property": ["r²SCAN relaxation in a fixed cell, 8 runs (3 atoms, 6,000 k-points, spin-polarised): from 10 s to 29 s (both of those: 1 step) on 16 vCPUs, summing to 2.0 min."]}}